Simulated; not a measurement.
{"formula": "Rb6ZnCl8", "space_group": "R-3", "property": "refractive index and optical absorption", "method": {"name": "r²SCAN+rVV10 by independent particles, moved to HSE06's gap, without excitons, local fields, phonons or spin–orbit coupling", "program": "dft", "known_error": "In our tests on 54 crystals with direct gaps over 1.2 eV, it missed the refractive index measured below the gap by 3% on average, while Abbe numbers were about a quarter too high, and absorption near the edge was often only half the measured."}, "notes": ["The onsets rest on HSE06's gap, which is too narrow in such halides, and leave out excitons, which lower a real edge and so take back part of that error. In our tests on five, that gap lay from 1.5 eV under the measured edge of absorption to 0.3 above it.", "The remaining notes are on the crystal's structure and ground state.", "The gap of a halide in r²SCAN+rVV10 is typically 25 to 35% too narrow, by our tests."], "values": {"refractive_index_at_long_wavelengths": 1.62, "electronic_permittivity": 2.63, "refractive_index_at_589_nm": 1.64, "birefringence_at_long_wavelengths": 0.003, "birefringence_at_589_nm": 0.004, "abbe_number": 47, "onset_of_direct_absorption_at_1_per_μm_eV": 5.79, "onset_above_band_gap_eV": 0.04, "onset_of_direct_absorption_at_10_per_μm_eV": 6.27, "direct_absorption_at_589_nm_per_μm": 0, "efficiency_of_an_ideal_solar_cell_0.5_μm_thick_by_direct_absorption_percent": 0.0}, "structure": {"cell": {"a": 9.308, "c": 18.408}, "sites": [["Rb", "18f", 0.0216, 0.4094, 0.9173], ["Zn", "3a", 0, 0, 0], ["Cl", "6c", 0, 0, 0.3486], ["Cl", "18f", 0.0092, 0.2261, 0.078]], "relaxed_in": "r²SCAN+rVV10", "starting_structure": "a guess, made by putting other elements into a known structure and scaling its cell"}, "ground_state": {"method": "r²SCAN+rVV10", "program": "dft", "energy_above_hull_meV_per_atom": 66, "magnetic_order": "none"}, "notes_on_the_results": {"notes": ["Every transition is moved up by 0.85 eV, which makes the least direct gap 5.78 eV, as in HSE06. The band gap in HSE06 is 5.75 eV, and without phonons nothing is absorbed between the two.", "The transition across r²SCAN+rVV10's least direct gap, at Γ, is allowed: its Kane energy 2|p|²/m is 3.04 eV, as a mean over polarisations (4.6 across c and 0.00 along c). That is summed over the 2 transitions within about 0.03 eV of the lowest.", "Some polarisation reaches 1 per μm at 5.78 eV, and at 6.01 eV all of them do, a spread of 0.23 eV. By axis, it is first reached at 5.78 eV across c and 6.01 eV along c.", "Up to 13 eV, the mean ε₂, smoothed by 0.1 eV, has 5 peaks, of which the lowest in energy and the most prominent are 0.79 at 6.4 eV, 3.4 at 8.1 eV, 3.3 at 9.1 eV and 3.0 at 11.3 eV."]}, "run_times": {"this_property": ["HSE06 single point with band energies (15 atoms, 16 k-points, bands at 3 k-points): 22 s on 16 vCPUs (Intel Xeon).", "r²SCAN+rVV10 single point with independent-particle optics (15 atoms, 50 k-points, 142 bands, k·p interpolation between the k-points): 82 s on 4 vCPUs (Intel Xeon).", "r²SCAN+rVV10 single point with independent-particle optics (15 atoms, 50 k-points, 1 k-point for the optics, 44 empty bands): 59 s on 4 vCPUs (Intel Xeon).", "Together these used 15 vCPU-minutes."]}}